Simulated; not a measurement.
{"material": "amorphous Lu₀.₉Zr₀.₁O₁.₅₅ on GaN", "family": "amorphous insulators on GaN and silicon carbide", "design": {"channel": "GaN", "host": "Lu", "guest": "Zr", "share": 0.1, "nitrogen": 0}, "what": "one cell of amorphous Lu₀.₉Zr₀.₁O₁.₅₅", "formula": "Lu36Zr4O62", "method": "Quenched from the melt with the learned potential PET-MAD, which also gave the vibrations, and relaxed with its cell in r²SCAN (our DFT code). The gap with vibrations is from one snapshot, so its difference from the gap at rest is noisy. A gap is at Γ. It passes over one filled level for every 20 anions, and up to as many empty ones that are spread over fewer than ten atoms. The optical permittivity is from r²SCAN in VASP.", "check_against_measurements": {"summary": "Barriers for holes were compared with 18 photoemission values from three groups, mostly of simple oxides on GaN. A change of insulator within one group's values was 0.63 eV off, against 1.03 eV for predicting no change, but among the metal oxides alone it was hardly better than predicting no change. Barriers for electrons failed the same check (1.6 eV off, no better than no change), and oxynitrides, the interface's own dipole and the other properties are unchecked.", "properties": {"barrier for holes": {"bar": "missed, with an error in a change of 0.63 eV, where 0.5 was allowed and predicting no change gives 1.03", "least_change_taken_as_resolved": "0.65 eV"}}, "failed": {"barrier for electrons": "an error in a change of 1.63 eV, against a bar of 0.50 and 1.60 for predicting no change"}}, "known_limit": "Against 12 measured cases on GaN and SiC, ten of this method's conduction edges were within about 0.8 eV, as often high as low. MgO's was about 3 eV too low, and that of an oxide of Al and Ti 1.5 eV too high. So a change in the barrier for electrons between insulators was no better than predicting none.", "caveats": ["By our own rule, a cell is partly crystallised if its cations' strongest Bragg peak is over half a perfect crystal's. Glassy ones have 0.15 to 0.4 of it, and some lie between.", "The hybrid's gaps of these glasses can miss those of real films by about 2 eV either way. Silica's is 9.9 eV against a measured 8.9 (Afanas'ev and Stesmans, 2000), and MgO's barriers on GaN are 2.3 eV for holes and 0.1 for electrons, against a measured 1.2 and 2.8 (Supardan and colleagues, 2019)."], "quench_ps": 13.8, "partly_crystallised": true, "density_g_cm3": 9.099, "optical_permittivity_zz": 3.791, "gap_ev": {"r2scan": 4.231, "hse06": 5.377, "dielectric_dependent_pbe0": 6.241, "dielectric_dependent_pbe0_with_vibrations": 6.056}, "cations": {"Lu": {"anions_around": 6.194, "median_bond_angstrom": 2.225}, "Zr": {"anions_around": 6.5, "median_bond_angstrom": 2.139}}, "largest_force_left_ev_angstrom": 0.038, "structure_from_learned_potential": {"lattice_angstrom": [[11.181, 0.0, 0.0], [0.0, 11.181, 0.0], [0.0, 0.0, 11.181]], "sites_fractional": [["Lu", 0.8903, 0.6047, 0.0857], ["O", 0.2411, 0.7408, 0.5955], ["Lu", 0.4618, 0.2043, 0.6853], ["Zr", 0.627, 0.6124, 0.9142], ["Lu", 0.1595, 0.57, 0.9765], ["O", 0.6797, 0.7672, 0.8241], ["O", 0.4327, 0.0282, 0.7669], ["Lu", 0.3789, 0.4248, 0.4666], ["O", 0.2911, 0.4644, 0.0679], ["O", 0.4992, 0.5246, 0.8143], ["O", 0.0751, 0.2494, 0.5764], ["Lu", 0.3919, 0.375, 0.9299], ["O", 0.7216, 0.6419, 0.5148], ["O", 0.8676, 0.0201, 0.0894], ["O", 0.1805, 0.015, 0.5482], ["Lu", 0.56, 0.8862, 0.7251], ["Lu", 0.332, 0.8096, 0.9606], ["Lu", 0.5962, 0.9492, 0.4423], ["Lu", 0.7018, 0.0867, 0.1888], ["Lu", 0.2985, 0.9142, 0.6665], ["O", 0.0734, 0.2013, 0.0765], ["Lu", 0.0521, 0.8422, 0.8596], ["O", 0.9282, 0.0259, 0.5723], ["O", 0.7772, 0.3761, 0.5304], ["Lu", 0.633, 0.5041, 0.6056], ["O", 0.309, 0.26, 0.5697], ["O", 0.9451, 0.7569, 0.5021], ["O", 0.5281, 0.3482, 0.5729], ["Zr", 0.1856, 0.3457, 0.7007], ["Lu", 0.2163, 0.114, 0.957], ["O", 0.0585, 0.288, 0.3301], ["Lu", 0.9507, 0.1737, 0.2322], ["Lu", 0.6555, 0.2489, 0.4491], ["Lu", 0.927, 0.1646, 0.9481], ["O", 0.0804, 0.519, 0.16], ["Zr", 0.6771, 0.3136, 0.9776], ["O", 0.7205, 0.7074, 0.0563], ["Lu", 0.7689, 0.8854, 0.9565], ["Lu", 0.7759, 0.0584, 0.6814], ["O", 0.8066, 0.2459, 0.0888], ["Lu", 0.0791, 0.631, 0.5985], ["O", 0.6176, 0.1119, 0.5814], ["O", 0.5438, 0.2538, 0.8626], ["Lu", 0.3724, 0.7324, 0.4425], ["O", 0.7526, 0.4836, 0.9748], ["O", 0.1461, 0.9364, 0.042], ["O", 0.5661, 0.0984, 0.3277], ["O", 0.5436, 0.3532, 0.3277], ["Lu", 0.8197, 0.697, 0.3656], ["Lu", 0.0407, 0.9158, 0.4566], ["O", 0.3, 0.0847, 0.2967], ["O", 0.3249, 0.2354, 0.0634], ["O", 0.0109, 0.4579, 0.6643], ["O", 0.1975, 0.7169, 0.8634], ["O", 0.5534, 0.6196, 0.2641], ["Lu", 0.6453, 0.4694, 0.2214], ["O", 0.2482, 0.7112, 0.1179], ["O", 0.8136, 0.5401, 0.2514], ["O", 0.7424, 0.5607, 0.7518], ["Lu", 0.998, 0.8952, 0.1465], ["Lu", 0.1784, 0.342, 0.1703], ["O", 0.3014, 0.58, 0.3358], ["O", 0.0421, 0.5487, 0.4238], ["O", 0.714, 0.8567, 0.3138], ["O", 0.3704, 0.9832, 0.034], ["O", 0.5782, 0.192, 0.0898], ["O", 0.1885, 0.8072, 0.3511], ["O", 0.8022, 0.27, 0.8426], ["Lu", 0.4328, 0.2097, 0.2313], ["O", 0.4561, 0.8798, 0.5509], ["Lu", 0.3468, 0.6105, 0.7197], ["Lu", 0.0605, 0.0897, 0.6879], ["O", 0.4812, 0.7008, 0.0225], ["Lu", 0.8058, 0.734, 0.657], ["O", 0.7114, 0.8944, 0.6053], ["Lu", 0.8831, 0.4461, 0.806], ["O", 0.9185, 0.0058, 0.8276], ["O", 0.9858, 0.5191, 0.9398], ["O", 0.1778, 0.9808, 0.8007], ["Lu", 0.3933, 0.5893, 0.1606], ["O", 0.9712, 0.7308, 0.2376], ["O", 0.9775, 0.725, 0.7341], ["Lu", 0.2838, 0.9209, 0.2167], ["O", 0.7959, 0.1804, 0.335], ["O", 0.6677, 0.0094, 0.8371], ["O", 0.2406, 0.4892, 0.5968], ["O", 0.3063, 0.2457, 0.8067], ["Zr", 0.1253, 0.6366, 0.2901], ["O", 0.0693, 0.2265, 0.8263], ["O", 0.0322, 0.0141, 0.297], ["Lu", 0.1999, 0.1821, 0.4294], ["O", 0.2465, 0.4734, 0.8314], ["O", 0.4107, 0.785, 0.7856], ["Lu", 0.5904, 0.7918, 0.1774], ["O", 0.4586, 0.5928, 0.5538], ["O", 0.6262, 0.9495, 0.0693], ["O", 0.5447, 0.4423, 0.0555], ["Lu", 0.5189, 0.0693, 0.9492], ["O", 0.9367, 0.7855, 0.9982], ["O", 0.443, 0.8455, 0.2948], ["Lu", 0.9625, 0.3792, 0.484], ["O", 0.2982, 0.3216, 0.3198]]}, "structure_after_r2scan": {"lattice_angstrom": [[11.292, 0.25, 0.101], [0.25, 11.203, 0.0], [0.101, 0.0, 11.051]], "sites_fractional": [["Lu", 0.8925, 0.5986, 0.0883], ["O", 0.243, 0.7506, 0.5944], ["Lu", 0.4601, 0.2056, 0.6847], ["Zr", 0.6314, 0.6053, 0.917], ["Lu", 0.1575, 0.5723, 0.9743], ["O", 0.6804, 0.7608, 0.8261], ["O", 0.4335, 0.0303, 0.7652], ["Lu", 0.3825, 0.4292, 0.4643], ["O", 0.2888, 0.4629, 0.0701], ["O", 0.5102, 0.5303, 0.8052], ["O", 0.0776, 0.2613, 0.5721], ["Lu", 0.3869, 0.3698, 0.9309], ["O", 0.729, 0.6358, 0.524], ["O", 0.8663, 0.0142, 0.0895], ["O", 0.1781, 0.0215, 0.5447], ["Lu", 0.5606, 0.8823, 0.7281], ["Lu", 0.329, 0.8065, 0.9648], ["Lu", 0.6069, 0.9542, 0.4533], ["Lu", 0.7024, 0.0828, 0.1894], ["Lu", 0.3005, 0.9214, 0.6644], ["O", 0.0743, 0.1979, 0.0714], ["Lu", 0.0539, 0.8488, 0.8563], ["O", 0.9276, 0.0388, 0.5743], ["O", 0.7778, 0.3726, 0.5308], ["Lu", 0.6331, 0.5028, 0.6163], ["O", 0.3106, 0.2668, 0.5687], ["O", 0.9433, 0.7627, 0.5002], ["O", 0.529, 0.3507, 0.5763], ["Zr", 0.1841, 0.3552, 0.6978], ["Lu", 0.2214, 0.1089, 0.9597], ["O", 0.0554, 0.2881, 0.327], ["Lu", 0.9516, 0.1717, 0.2334], ["Lu", 0.6583, 0.2509, 0.4504], ["Lu", 0.9246, 0.1623, 0.9494], ["O", 0.078, 0.5166, 0.1587], ["Zr", 0.6718, 0.309, 0.9754], ["O", 0.7232, 0.7048, 0.057], ["Lu", 0.7672, 0.8766, 0.9609], ["Lu", 0.7748, 0.0598, 0.6905], ["O", 0.802, 0.242, 0.0902], ["Lu", 0.0844, 0.6388, 0.5934], ["O", 0.6194, 0.114, 0.5843], ["O", 0.5374, 0.2508, 0.8608], ["Lu", 0.3731, 0.7336, 0.4389], ["O", 0.7517, 0.4738, 0.9932], ["O", 0.1475, 0.932, 0.0406], ["O", 0.5659, 0.098, 0.3319], ["O", 0.5456, 0.3532, 0.3238], ["Lu", 0.8218, 0.6947, 0.3699], ["Lu", 0.0396, 0.9195, 0.4594], ["O", 0.3025, 0.0879, 0.296], ["O", 0.3279, 0.2308, 0.0621], ["O", 0.0115, 0.4708, 0.6599], ["O", 0.2011, 0.7183, 0.8598], ["O", 0.5554, 0.6139, 0.2613], ["Lu", 0.654, 0.465, 0.2155], ["O", 0.2409, 0.7029, 0.1165], ["O", 0.8168, 0.5334, 0.2591], ["O", 0.7517, 0.5494, 0.7623], ["Lu", 0.9985, 0.8886, 0.1444], ["Lu", 0.176, 0.3402, 0.1687], ["O", 0.3045, 0.5814, 0.3366], ["O", 0.0465, 0.5533, 0.4205], ["O", 0.7075, 0.8501, 0.3179], ["O", 0.3664, 0.9818, 0.0312], ["O", 0.5778, 0.1906, 0.0889], ["O", 0.1806, 0.8067, 0.3499], ["O", 0.7917, 0.2589, 0.8401], ["Lu", 0.4349, 0.2102, 0.2341], ["O", 0.4619, 0.8809, 0.5465], ["Lu", 0.3492, 0.6155, 0.7206], ["Lu", 0.0562, 0.1045, 0.6857], ["O", 0.4825, 0.6993, 0.0227], ["Lu", 0.8093, 0.7264, 0.6652], ["O", 0.7179, 0.8935, 0.6115], ["Lu", 0.8973, 0.4263, 0.8083], ["O", 0.9217, 0.0107, 0.8275], ["O", 0.9877, 0.5165, 0.9366], ["O", 0.1747, 0.9927, 0.7992], ["Lu", 0.397, 0.5842, 0.1578], ["O", 0.9681, 0.7261, 0.235], ["O", 0.983, 0.7371, 0.7303], ["Lu", 0.2702, 0.9273, 0.2195], ["O", 0.7953, 0.1691, 0.3349], ["O", 0.6658, 0.0017, 0.8419], ["O", 0.2419, 0.4973, 0.5967], ["O", 0.2924, 0.2438, 0.8086], ["Zr", 0.1295, 0.6375, 0.2838], ["O", 0.0403, 0.2563, 0.8153], ["O", 0.0383, 0.0104, 0.2921], ["Lu", 0.2025, 0.1893, 0.4307], ["O", 0.2533, 0.4766, 0.8294], ["O", 0.4087, 0.7892, 0.7848], ["Lu", 0.5865, 0.7884, 0.1808], ["O", 0.4602, 0.5941, 0.5504], ["O", 0.6239, 0.9467, 0.0746], ["O", 0.5386, 0.4425, 0.0505], ["Lu", 0.5163, 0.0673, 0.9531], ["O", 0.9418, 0.781, 0.9945], ["O", 0.4248, 0.8338, 0.2779], ["Lu", 0.9606, 0.3913, 0.4802], ["O", 0.2967, 0.3263, 0.3189]]}, "run_times": ["r²SCAN and HSE06 on the channel's crystal in our DFT code (4 atoms): 11 s on 16 vCPUs (Intel Xeon).", "melt, quench and vibrations of the glass with PET-MAD, 6 runs (102 atoms): 1,187 to 1,775 s each on 4 vCPUs (AMD EPYC, Intel Xeon).", "r²SCAN relaxation of the glass in our DFT code, 6 runs (102 atoms): 189 to 896 s each on 16 vCPUs (AMD EPYC).", "levels of the glass in our DFT code, once with HSE06 and twice with dielectric-dependent PBE0, 6 runs (102 atoms): 499 to 1,055 s each on 16 vCPUs (AMD EPYC, Intel Xeon).", "melt and quench of the insulator on the channel with PET-MAD, 10 runs (279 atoms): 718 to 1,921 s each on 16 vCPUs (AMD EPYC, Intel Xeon).", "r²SCAN relaxation of the stack in our DFT code, 10 runs (369 atoms): 436 to 735 s each on 16 vCPUs (AMD EPYC, Intel Xeon)."]}